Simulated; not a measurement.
{"formula": "CuCd2InS4", "space_group": "I-42m", "property": "electronic permittivity and Born charges", "method": {"name": "HSE06 perturbation theory, with the ions held, on the structure from r²SCAN", "program": "dft", "known_error": "In our tests of HSE06 on 19 crystals without moments, the electronic permittivity was typically 2% from the measured one, and at worst 35% too low."}, "notes": ["The structure's stability wasn't tested in HSE06.", "The remaining notes are on the crystal's structure and ground state.", "r²SCAN puts Cu's and Ag's filled d levels too high, so such a compound's gap is typically 0.6 to 1.1 eV too narrow, and can close."], "caution": "Some of these results are doubtful; see the notes after them.", "structure": {"cell": {"a": 5.679, "c": 11.519}, "sites": [["Cu", "2a", 0, 0, 0], ["Cd", "4d", 0, 0.5, 0.25], ["In", "2b", 0, 0, 0.5], ["S", "8i", 0.2372, 0.2372, 0.1152]], "relaxed_in": "r²SCAN", "starting_structure": "a calculated one, made by putting other elements into a structure from the Materials Project or the Crystallography Open Database and relaxing it with the learned potential PET-OMat"}, "values": {"electronic_permittivity": null, "refractive_index": null, "principal_refractive_indices": null, "birefringence": null, "reflectance_below_the_gap": null, "electronic_polarisability_Å3_per_formula_unit": null, "electronic_permittivity_tensor": null, "born_charges_e": null}, "ground_state": {"method": "r²SCAN", "program": "dft", "energy_above_hull_meV_per_atom": 11, "magnetic_order": "none"}, "notes_on_the_results": {"notes": ["The numbers that follow are only as calculated, and are too unsure to count as results. The response to a field didn't converge with the k-points of our usual mesh, and no finer one was run.", "Electronic permittivity ε∞, with the ions held: 5.89 in the plane of a and b and 5.78 along c, with a mean of 5.85. Well below the gap and above the vibrations, the mean gives a refractive index of 2.419, and the birefringence is 0.023, with the lower index for a field along c.", "Born charges in e, as means over directions: Cu +0.91, Cd +2.20, In +2.85, S −2.04 (principal values −2.49, −2.09 and −1.54).", "Where the gap without exact exchange is narrow or closed, as it is here, HSE06's electronic permittivity can be far off."]}, "run_times": {"this_property": ["HSE06 single point (8 atoms, 75 k-points): 47 s on 16 vCPUs (AMD EPYC).", "HSE06 DFPT permittivity and Born charges with their ground state (8 atoms, 75 k-points): 8.7 min on 32 vCPUs (AMD EPYC).", "Together these used 4.8 vCPU-hours."]}}